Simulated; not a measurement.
{"material": "rutile TiO₂ with 1 B for Ti and 1 F for O in 8 formula units, in the lowest arrangement found, stress-free", "wanted": "its permittivity, soft modes and gap, as a capacitor's dielectric", "series": ["rutile TiO₂ with 1 M for Ti and 1 F for O in 8 formula units, in the lowest arrangement found, stress-free: M changes", "rutile TiO₂ with 1 B for Ti in 8 formula units, made neutral, in the lowest arrangement found, stress-free: what makes it neutral changes", "rutile TiO₂ with n times 1 B for Ti and 1 F for O, in the lowest arrangement found, stress-free: the share changes"], "method": "Plane-wave PAW DFT in VASP 6.6.1 (a patched build, r10), at 0 K and without spin, in a neutral periodic cell, Ti₇BO₁₅F. It has a cutoff of 600 eV, mostly the GW potentials, a correction for Pulay stress, and 16 k-points, moved a quarter of a step off Γ. The learned potential PET-MAD relaxed all 5 distinct arrangements of the added and missing atoms. It then searched for distortions from 184 shaken starts, and PBEsol relaxed its lowest 4 minima and went on from the lowest. The arrangements had two searches, of which the second and longer favoured symmetric ones, and replaced the first only if PBEsol put it 3 meV per formula unit lower. Each functional relaxed the atoms and the lattice itself, and went on downhill wherever a vibration at Γ was unstable, alone or with a strain, whose stiffness was taken from the learned potential. So only distortions with this cell's period were tried. Force constants are by central differences: along all 69 directions in PBEsol, and along the soft and polar ones (12 in r²SCAN+rVV10 and 12 in the LDA) in the others, with PBEsol's between the rest. Optical permittivities and Born charges are by perturbation theory, which VASP doesn't have for meta-GGAs. So each permittivity that is labelled r²SCAN+rVV10 has that functional's structure and forces, but PBEsol's optical part and Born charges on that structure. For fields of 1 MV/cm, the atoms are relaxed at fixed strain under the field's forces on their zero-field Born charges, with the symmetry that the field leaves. Gaps are on a finer mesh through Γ. A hybrid's is for the r²SCAN+rVV10 structure, as PBEsol's gap there plus the hybrid's change from it on a coarse mesh. The dielectric-dependent hybrid is PBE0 with its share of exact exchange set to 1 over PBEsol's mean optical permittivity there.", "definitions": "Permittivities are relative and at fixed strain, for one domain with classical ions at 0 K, and have no part from moving walls, hopping defects or carriers. a, b and c are the conventional axes of the ideal rutile structure, as this cell deforms them. Where it shears them, values along a, b and c are along the three perpendicular directions that lie nearest to them. A mean is a third of the trace. A numerical range is for every force constant being 0.1 eV/Å² stiffer or softer, and a permittivity is given as over a value where a direction that carries a dipole is too flat to resolve. The permittivity between two fields is the change in electric displacement over the change in field, each applied to the relaxed cell. An axis's soft mode is the lowest transverse vibration that gives at least a tenth of the ions' permittivity along it, or else the one that gives most. Where several give about a tenth, a slight change in the forces can change which that is. A negative frequency is an imaginary one. A polar distortion is one that allows a polarisation which the ions on their ideal sites wouldn't, and may be only a dopant's off-centring. Shifts are from the nearest ideal sites, less the anions' mean shift. Their polarisation has no part from the electrons, and includes that of the atoms that move around a dopant or vacancy, which isn't ferroelectricity. Space groups hold within 0.012 Å, and coordinations are Hoppe's effective ones. A cell's framework is the bonds of the cations on Ti's sites, up to 1.3 times each one's mean length. The cell counts as its phase while it keeps most of the ideal framework's bonds, gains few others, and keeps roughly its shape, so it may be tilted, distorted, or rebuilt around a dopant.", "known_errors": ["Against measurements, where the first method is judged by marks that were set beforehand. In these checks alone, a cell with any polar distortion counts as having a 1/ε of 0, since none of the measured crystals is ferroelectric.", "1/ε of rutile, anatase, SnO₂ and GeO₂ at room temperature, in r²SCAN+rVV10, PBEsol and the LDA: 7 values are off by a mean 27%, 31% and 21%, or with signs −23%, −31% and −19% (mark 20%). That misses.", "1/ε of rutile, titanates and BaZrO₃ under 50 K, in r²SCAN+rVV10, PBEsol and the LDA: 6 values are off by a mean 32%, 49% and 31%, or with signs −27%, −49% and −2.7% (mark 20%). That misses.", "1/ε between undoped oxides or their axes, in r²SCAN+rVV10, PBEsol and the LDA: 20 changes are off by 23%, 24% and 26% of their mean size (mark 50%); the sign is right in 20, 20 and 20 of 20 (mark 80%). That passes. Scored again afterwards, with each polar cell's own permittivity: 20 changes are off by 24%, 26% and 26% of their mean size; the sign is right in 20, 19 and 20 of 20.", "1/ε with doping or alloying, in rutile, perovskites and MgO, where Al in rutile has only a sign, in r²SCAN+rVV10, PBEsol and the LDA: 7 changes are off by 132%, 122% and 136% of their mean size (mark 50%); the sign is right in 8, 5 and 7 of 10 (mark 80%). That misses. Scored again afterwards, with each polar cell's own permittivity: 7 changes are off by 62%, 72% and 63% of their mean size; the sign is right in 8, 6 and 7 of 10.", "SrTiO₃'s permittivity between ±1 MV/cm at room temperature, from a fit that is probably extrapolated, and which of two directions in rutile a field lowers more, in r²SCAN+rVV10, PBEsol and the LDA: 1 value is off by 39%, 54% and 17%, or with signs 39%, 54% and 17% (mark 30%); the sign is right in 1, 1 and 1 of 1 (mark 100%). That misses.", "Undoped oxides' soft modes at room temperature, in r²SCAN+rVV10, PBEsol and the LDA: 11 values are off by a mean 17%, 27% and 15%, or with signs −14%, −27% and −9% (mark 15%). That misses.", "Undoped oxides' lattice constants at room temperature, in r²SCAN+rVV10, PBEsol and the LDA: 12 values are off by a mean 0.2%, 0.3% and 1.2%, or with signs −0.2%, −0.3% and −1.2% (mark 0.5%). That passes.", "Undoped oxides' optical permittivity, which for the first method is PBEsol's on its structure, in r²SCAN+rVV10, PBEsol and the LDA: 7 values are off by a mean 15%, 16% and 15%, or with signs 15%, 16% and 15% (mark 10%). That misses.", "Undoped oxides' gaps, mostly optical ones, in HSE06, the dielectric-dependent hybrid, r²SCAN+rVV10, PBEsol and the LDA: 18 values are off by a mean 8%, 6%, 29%, 42% and 40%, or with signs −2.6%, 3.0%, −29%, −42% and −40% (mark 10%); 11 changes are off by 38%, 20%, 38%, 48% and 43% of their mean size (mark 50%); the sign is right in 10, 11, 10, 9 and 10 of 11 (mark 80%). That passes.", "Undoped rutile TiO₂ is much too soft here. Its permittivity in r²SCAN+rVV10 is about 270 along a and 440 along c, against a measured 90 and 167 at room temperature, and 115 and 251 at 4 K (Samara and Peercy). So it probably turns polar too readily with strain or dopants. In PBEsol even the stress-free crystal distorts, by its vibration at (½, ½, ¼), which the real one doesn't.", "A ferroelectric cell's permittivity is that of one frozen domain. So a dopant or strain that makes it more polar can lower it here, and yet raise it at room temperature, by bringing the Curie point nearer. No such permittivity has a check against measurements.", "A finer k-mesh moved a soft mode's force constant by up to 0.1 eV/Å² in rutile, anatase and SrTiO₃, which is about 3% of a permittivity of 100, and 30% of one of 1,000. Equivalent axes can differ by as much. Four cases were repeated whole on finer meshes, which moved their gaps by under 1%.", "In the first 63 repeats in Quantum ESPRESSO, with other potentials, PBEsol's 1/ε differed by a median 3%. Soft crystals differed more: KTaO₃'s permittivity was about 330 here and 2,500 there, and BaO's 109 and 75.", "A doped cell is one arrangement, and not an average over them. So the arrangement, and the cell's shape, can decide the sign of a change, and of a trend with the share.", "The learned potential slightly favours polar forms. Of the first 135 cells that were searched again from another seed, two ended lower, by 1 and 4 meV per formula unit. "], "doubts": ["Some of these results are doubtful; see the notes after them."], "static_permittivity_along_a_b_c": {"r²SCAN+rVV10": [77.2, 80.6, 70.2], "PBEsol": [91.8, 97.1, 80.4], "LDA": [70.2, 73.9, 66.7]}, "mean_static_permittivity": {"r²SCAN+rVV10": 76.0, "PBEsol": 89.8, "LDA": 70.3}, "principal_static_permittivities": {"r²SCAN+rVV10": [59.2, 68.5, 100], "PBEsol": [63.2, 78.5, 128], "LDA": [55.9, 65.0, 89.9]}, "optical_permittivity_along_a_b_c": {"PBEsol on the r²SCAN+rVV10 structure": [6.16, 6.1, 7.28], "PBEsol": [6.11, 6.05, 7.23], "LDA": [6.23, 6.18, 7.33]}, "along b (the most polarisable axis in PBEsol)": {"static_permittivity's_numerical_range": {"r²SCAN+rVV10": [77.4, 84.4], "PBEsol": [91.7, 104], "LDA": [71.3, 76.8]}, "permittivity_between_fields_of_±1_MV_per_cm": {"r²SCAN+rVV10": 79.4, "PBEsol": 93.1, "LDA": 73.1}, "polarisation_gained_in_each_field_uC_per_cm2": {"r²SCAN+rVV10": [6.77, 7.1], "PBEsol": [7.88, 8.43], "LDA": [6.28, 6.5]}, "energy_stored_in_each_field_J_per_cm3": {"r²SCAN+rVV10": [3.33, 3.54], "PBEsol": [3.8, 4.16], "LDA": [3.09, 3.25]}}, "soft_mode_along_a_b_c_per_cm": {"r²SCAN+rVV10": [84, 134, 148], "PBEsol": [76, 65, 138], "LDA": [88, 135, 150]}, "its_share_of_the_ions'_permittivity": {"r²SCAN+rVV10": [0.16, 0.26, 0.27], "PBEsol": [0.21, 0.12, 0.31], "LDA": [0.15, 0.22, 0.21]}, "the_cell's_lowest_and_highest_optical_vibration_per_cm": {"PBEsol": [65, 1200]}, "gap_eV": {"r²SCAN+rVV10": 2.59, "PBEsol": 2.23, "LDA": 2.2, "HSE06": 3.79, "dielectric-dependent hybrid": 3.63}, "dielectric-dependent_hybrid's_share_of_exact_exchange": 0.154, "space_group": {"r²SCAN+rVV10": "P1, with a polar distortion", "PBEsol": "P1, with a polar distortion", "LDA": "P1, with a polar distortion"}, "a_b_c_A": {"r²SCAN+rVV10": [4.574, 4.662, 2.915], "PBEsol": [4.581, 4.676, 2.909], "LDA": [4.537, 4.625, 2.886]}, "angles_deg": {"r²SCAN+rVV10": [89.9, 90.1, 89.5], "PBEsol": [89.9, 90.1, 89.5], "LDA": [89.9, 90.1, 89.5]}, "volume_per_formula_unit_A3": {"r²SCAN+rVV10": 31.08, "PBEsol": 31.15, "LDA": 30.28}, "mean_polar_shift_of_Ti_along_a_b_c_A": {"r²SCAN+rVV10": [-0.009, -0.022, -0.061], "PBEsol": [-0.011, -0.018, -0.067], "LDA": [-0.014, -0.022, -0.058]}, "polarisation_of_the_ions'_shifts_by_formal_charges_uC_per_cm2": {"r²SCAN+rVV10": 28.0, "PBEsol": 28.2, "LDA": 28.6}, "what_explains_them_in_r²SCAN+rVV10": {"by_element": {"B": {"mean_bond_A": 1.389, "shortest_bond_A": 1.369, "coordination": 3.0, "largest_shift_A": 1.12, "mean_PBEsol_born_charge_along_a_b_c_e": [3.32, 1.43, 3.66]}, "Ti": {"mean_bond_A": 1.936, "shortest_bond_A": 1.78, "coordination": 5.6, "largest_shift_A": 0.17, "mean_PBEsol_born_charge_along_a_b_c_e": [5.65, 5.7, 6.88]}, "O": {"largest_shift_A": 0.28, "mean_PBEsol_born_charge_along_a_b_c_e": [-2.74, -2.63, -3.36]}, "F": {"largest_shift_A": 0.14, "mean_PBEsol_born_charge_along_a_b_c_e": [-1.79, -1.94, -1.5]}}, "framework's_bonds": {"ideal": 48, "lost": 3, "new": 0}, "valence_edge": {"over_the_mean_potential_at_the_oxygen_cores_eV": 122.64, "elements'_shares": {"O": 0.94}}, "conduction_edge": {"over_the_mean_potential_at_the_oxygen_cores_eV": 125.22, "elements'_shares": {"Ti": 0.95}}}, "changes": {"from": "rutile TiO₂, stress-free", "1000 over the mean static permittivity": {"r²SCAN+rVV10": 10.1, "PBEsol": 9.0, "LDA": 10.1, "methods_agree_on_the_sign": "yes"}, "the permittivity between fields of ±1 MV/cm along the most polarisable axis": {"r²SCAN+rVV10": -224.6, "PBEsol": -321.9, "LDA": -198.9, "methods_agree_on_the_sign": "yes"}, "the gap, in eV": {"r²SCAN+rVV10": 0.38, "PBEsol": 0.36, "LDA": 0.36, "HSE06": 0.39, "dielectric-dependent hybrid": 0.63, "methods_agree_on_the_sign": "yes"}}, "r²SCAN+rVV10_structure": {"cell_A": [[4.596, 4.684, 0.0], [4.552, -4.64, -0.006], [-4.57, -0.025, -5.826]], "fractional_positions": {"B": "0.2480 0.9755 0.7481", "Ti": "0.1450 0.6327 0.2761; 0.8839 0.3720 0.7690; 0.2520 0.2566 0.4993; 0.6369 0.1333 0.2624; 0.0140 0.9828 0.9973; 0.7355 0.7415 0.4986; 0.5055 0.5079 0.9985", "O": "0.3575 0.1570 0.7484; 0.3897 0.5445 0.7456; 0.0821 0.7863 0.5379; 0.4501 0.7331 0.4751; 0.1274 0.3158 0.2489; 0.1323 0.9185 0.2414; 0.1981 0.4963 0.0002; 0.8742 0.0657 0.7499; 0.8718 0.6731 0.7496; 0.5546 0.2355 0.4899; 0.9458 0.2438 0.4950; 0.6408 0.4234 0.2505; 0.2938 0.9955 0.9595; 0.6301 0.8163 0.2425; 0.8082 0.4908 0.0014", "F": "0.7228 0.0021 0.0149"}}, "notes_on_the_results": {"doubts": ["In r²SCAN+rVV10, PBEsol and the LDA the cell is polar, so its permittivity may be a frozen ferroelectric's, and far from that at room temperature."]}, "run_times": ["a search with the learned potential PET-MAD, 3 runs (24 atoms): 77 to 115 s each on 16 vCPUs (Intel Xeon).", "a search with the learned potential PET-MAD, 3 runs (24 atoms): 146 to 151 s each on 32 vCPUs (AMD EPYC).", "PBEsol relaxation in VASP, 14 runs (24 atoms): 68 to 367 s each on 16 vCPUs (AMD EPYC, Intel Xeon).", "PBEsol forces on displaced atoms in VASP, 18 runs (24 atoms): 680 to 1,259 s each on 16 vCPUs (AMD EPYC, Intel Xeon).", "r²SCAN+rVV10 relaxation in VASP, 3 runs (24 atoms): 474 to 1,181 s each on 16 vCPUs (AMD EPYC, Intel Xeon).", "PBEsol permittivity and Born charges by perturbation theory in VASP, 3 runs (24 atoms): 398 to 1,254 s each on 16 vCPUs (AMD EPYC).", "r²SCAN+rVV10 forces on displaced atoms in VASP, 11 runs (24 atoms): 597 to 1,814 s each on 16 vCPUs (AMD EPYC, Intel Xeon).", "r²SCAN+rVV10 relaxation under constant forces in VASP, 2 runs (24 atoms): 1,290 to 1,574 s each on 16 vCPUs (AMD EPYC, Intel Xeon).", "r²SCAN+rVV10 levels on a fine mesh in VASP (24 atoms): 474 s on 16 vCPUs (AMD EPYC).", "PBEsol relaxation under constant forces in VASP, 2 runs (24 atoms): 238 to 339 s each on 16 vCPUs (AMD EPYC, Intel Xeon).", "PBEsol levels on a fine mesh in VASP, 4 runs (24 atoms): 187 to 587 s each on 16 vCPUs (AMD EPYC).", "LDA relaxation in VASP, 3 runs (24 atoms): 64 to 376 s each on 16 vCPUs (AMD EPYC, Intel Xeon).", "LDA forces on displaced atoms in VASP, 7 runs (24 atoms): 128 to 1,012 s each on 16 vCPUs (AMD EPYC, Intel Xeon).", "LDA permittivity and Born charges by perturbation theory in VASP (24 atoms): 876 s on 16 vCPUs (Intel Xeon).", "LDA relaxation under constant forces in VASP, 2 runs (24 atoms): 260 to 334 s each on 16 vCPUs (AMD EPYC).", "LDA levels on a fine mesh in VASP (24 atoms): 307 s on 16 vCPUs (AMD EPYC).", "HSE06 single point in VASP, 3 runs (24 atoms): 570 to 693 s each on 32 vCPUs (AMD EPYC, Intel Xeon).", "dielectric-dependent hybrid single point in VASP (24 atoms): 582 s on 32 vCPUs (AMD EPYC)."]}